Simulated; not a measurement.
{"formula": "Bi2CuSbSe5", "space_group": "Cmc2_1", "property": "Mössbauer parameters", "of": {"nucleus": "121Sb"}, "method": {"name": "r²SCAN+rVV10", "program": "dft", "known_error": "In our tests its isomer shifts missed 16 measured ones by 0.5 mm/s on average, and its quadrupole couplings missed 83 measured ones of various elements, three of them Sb's, by 10% in the median."}, "notes": ["The parameters are for atoms at rest. Velocities are for the γ ray of 37.13 keV. The coupling is eQVzz, for the ground level's tabulated quadrupole moment Q of −543 mb (Stone, IAEA, INDC(NDS)-0833, 2021).", "The isomer shift is against InSb, from the density at the nucleus by a straight line that is fitted to the measured shifts of 16 sites. In our tests that line put InSb itself at +0.47 mm/s, and not at zero. How well it ranks similar crystals hasn't been tested.", "Spin–orbit coupling is left out, which can move the gradients at and beside Bi and Sb. In our tests it moved some heavy elements' by next to nothing, and Bi's in Bi₂Se₃ by over half.", "The remaining notes are on the crystal's structure and ground state.", "The ground state's band edges weren't searched for again with spin–orbit coupling, so its gap with that may be too wide. The ground state's two gaps alone don't show whether spin–orbit coupling has inverted the bands.", "r²SCAN+rVV10 puts Cu's and Ag's filled d levels too high, so such a compound's gap is typically 0.6 to 1.1 eV too narrow, and can close.", "With spin–orbit coupling a gap in r²SCAN+rVV10 is usually too narrow, unless the bands are inverted, so it needn't be nearer the real one than the gap without."], "values": {"sites": {"Sb": {"isomer_shift_mm_per_s": -6.21, "quadrupole_coupling_mm_per_s": 4.09, "Vzz_1e21_V_per_m2": -9.32, "asymmetry": 0.1, "Vzz_axis": "at 57° to its shortest bond (to Se)"}}}, "structure": {"cell": {"a": 4.045, "b": 17.986, "c": 12.804}, "sites": [["Bi", "4a", 0, 0.0877, 0], ["Bi", "4a", 0, 0.1144, 0.3955], ["Cu", "4a", 0, 0.4275, 0.2007], ["Sb", "4a", 0, 0.2262, 0.6425], ["Se", "4a", 0, 0.049, 0.5994], ["Se", "4a", 0, 0.2871, 0.9619], ["Se", "4a", 0, 0.3008, 0.2754], ["Se", "4a", 0, 0.3734, 0.658], ["Se", "4a", 0, 0.4882, 0.3681]], "relaxed_in": "r²SCAN+rVV10", "starting_structure": "a calculated one from the Alexandria database"}, "ground_state": {"method": "r²SCAN+rVV10", "program": "dft", "energy_above_hull_meV_per_atom": 47, "magnetic_order": "none"}, "notes_on_the_results": {"notes": ["By Löwdin's projections, Sb's valence shell holds 1.89 s and 2.53 p electrons, of which the p orbital along the axis of Vzz holds 0.90 electrons, and the two across it 0.81 each on average. These counts move charge from anions to cations, so they compare only between sites with like neighbours, and to about 0.03 electron. In our tests an imbalance of under 0.2 electron followed the gradient poorly. In a few test crystals an s electron was worth about −19 mm/s of shift, and a p electron +1."]}, "run_times": {"this_property": ["r²SCAN+rVV10 single point with electric field gradients (18 atoms, 120 k-points): 27 s on 16 vCPUs (AMD EPYC).", "r²SCAN+rVV10 single point (18 atoms, 120 k-points): 36 s on 16 vCPUs (AMD EPYC).", "Together these used 17 vCPU-minutes."]}}